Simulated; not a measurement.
{"formula": "TlBiCdSe3", "space_group": "P2_1/m", "property": "relaxed structure and formation energy", "method": {"name": "r²SCAN+rVV10", "program": "dft"}, "notes": ["A learned potential took the relaxation's first steps, and DFT finished it. No distortion of lower symmetry was looked for, except any that an order of spins or orbitals brings, so the crystal may be unstable against one.", "The values with spin–orbit coupling rest on a further run, with no atom moved. All the others leave it out. In our tests on four compounds of Pb, formation energies lay 0.12 eV per atom below measured enthalpies on average without the coupling, and 0.03 below with it.", "The hull is built from a list of measured and predicted phases of these elements, in the same method. Most of those were relaxed by a learned potential and then loosely by DFT, which in a few left the potential's cell as it was.", "Without spin–orbit coupling, which lowers free atoms of Tl, Pb, Bi and Po, the cohesive energy is too high.", "A label such as Se1 counts that element's sites, in the structure's order.", "Our list of phases has no other structure of this formula, so none was compared.", "Without spin–orbit coupling, the gap in r²SCAN+rVV10 of a compound of Pb, Bi or Po can be far wider than the real one, as it is in PbTe and Bi₂Te₃.", "With spin–orbit coupling a gap in r²SCAN+rVV10 is usually too narrow, so it needn't be nearer the real one than the gap without."], "structure": {"cell": {"a": 8.714, "b": 4.301, "c": 9.738, "beta": 102.73}, "sites": [["Tl", "2e", 0.2006, 0.25, 0.2368], ["Bi", "2e", 0.6712, 0.25, 0.1269], ["Cd", "2e", 0.0882, 0.25, 0.6107], ["Se", "2e", 0.1042, 0.25, 0.8851], ["Se", "2e", 0.5581, 0.25, 0.8382], ["Se", "2e", 0.7753, 0.25, 0.4729]], "relaxed_in": "r²SCAN+rVV10", "before_relaxation": {"source": "a calculated one from the Alexandria database", "space_group": "P2_1/m", "cell": {"a": 8.988, "b": 4.341, "c": 9.958, "beta": 103.25}, "sites": [["Tl", "2e", 0.1979, 0.25, 0.2275], ["Bi", "2e", 0.668, 0.25, 0.1305], ["Cd", "2e", 0.0881, 0.25, 0.6084], ["Se", "2e", 0.111, 0.25, 0.8814], ["Se", "2e", 0.5591, 0.25, 0.844], ["Se", "2e", 0.7785, 0.25, 0.4742]]}}, "values": {"formation_energy_eV_per_atom": -0.523, "energy_above_hull_meV_per_atom": 55, "cohesive_energy_eV_per_atom": 2.91, "band_gap_eV": 1.43, "gap_is_direct": false, "least_direct_gap_eV": 1.45, "density_g_per_cm3": 7.12, "volume_Å3_per_atom": 29.66, "magnetic_order": "none", "formation_energy_with_spin_orbit_eV_per_atom": -0.453, "band_gap_with_spin_orbit_eV": 0.95, "least_direct_gap_with_spin_orbit_eV": 0.96, "dimensions_of_bonding": 3, "is_polar": false, "nearest_neighbours_Å": {"Cd–Se": 2.64, "Bi–Se": 2.77, "Tl–Se": 3.2}, "neighbours": {"Tl": "7 Se at 3.20 to 3.52 Å", "Bi": "6 Se at 2.77 to 3.29 Å [BiSe₆ octahedron, uneven bonds, angles 86 to 95°]", "Cd": "4 Se (1 at 2.64, 2 at 2.67 and 1 at 2.76 Å) and 2 Cd at 3.19 Å [CdSe₄ tetrahedron]", "Se1": "1 Cd at 2.64 Å, 2 Bi at 2.93 Å and 3 Tl (1 at 3.34 and 2 at 3.42 Å)", "Se2": "3 Bi (1 at 2.77 and 2 at 3.01 Å) and 2 Tl at 3.20 Å", "Se3": "3 Cd (2 at 2.67 and 1 at 2.76 Å), 1 Bi at 3.29 Å and 2 Tl at 3.52 Å"}, "shortest_distances_of_other_pairs_Å": {"Bi–Cd": 3.63, "Tl–Cd": 3.85}, "lowest_mixture_of_other_formulas": [{"formula": "TlBiSe2", "space_group": "R-3m", "share_of_atoms": 0.667, "formation_energy_eV_per_atom": -0.505, "structure_is_from": "the Materials Project"}, {"formula": "CdSe", "space_group": "P6_3mc", "share_of_atoms": 0.333, "formation_energy_eV_per_atom": -0.726, "structure_is_from": "the Materials Project"}], "energy_above_that_mixture_meV_per_atom": 55}, "notes_on_the_results": {"notes": ["Through its 7 Se, Tl shares faces with 2 Tl, edges with 2 Tl, 4 Bi and 3 Cd, and corners with 6 Bi and 3 Cd. Through its 6 Se, Bi shares edges with 4 Tl, 4 Bi and 2 Cd, and corners with 6 Tl and 1 Cd. Through its 4 Se, Cd shares edges with 3 Tl, 2 Bi and 2 Cd, and corners with 3 Tl, 1 Bi and 2 Cd (Cd–Se–Cd 107°).", "The formation energy is relative to hcp Tl, rhombohedral Bi, hcp Cd and trigonal Se.", "No moments survive from a start with parallel spins.", "The band gap is indirect, from a point near k = (0.13, 0, −0.27) to a point near k = (0.13, 0, −0.13). At their nearest, the two edges' k-points lie 0.09 Å⁻¹ apart. The least direct gap lies at a point near k = (0.15, 0, −0.19). Here k is in the reciprocal axes of the conventional cell."], "on_the_method": {"known_error": "On compounds with a large volume per atom in our tests, it missed measured formation enthalpies by 0.06 eV per atom and volumes by 1.7% on average. Its competing phases and elements may have used any of our builds. Put on one zero, their energies agreed within 0.13 meV per atom in nine of ten, but about one magnetic run in fifty ended in another state."}}, "run_times": {"relaxation_and_ground_state": ["The learned potential PET-MAD, first guess at the structure, which DFT may not use (12 atoms): 13 s on 4 vCPUs (AMD EPYC).", "r²SCAN+rVV10 single point, 2 runs (12 atoms): 14 s (18 k-points) and 34 s (24 k-points, spin-polarised) on 4 vCPUs (Intel Xeon).", "r²SCAN+rVV10 relaxation, 2 runs (12 atoms): 16 s (24 k-points, 9 steps) and 32 s (120 k-points, 7 steps) on 16 vCPUs (Intel Xeon).", "r²SCAN+rVV10 single point with band energies, 2 runs (12 atoms, 30 k-points): 10 s (bands at 86 k-points) and 12 s (bands at 28 k-points) on 16 vCPUs.", "r²SCAN+rVV10 single point with band energies (12 atoms, 30 k-points, bands at 22 k-points): 35 s on 4 vCPUs (Intel Xeon).", "r²SCAN+rVV10+SOC single point with band energies, 2 runs (12 atoms, 18 k-points): 23 s (bands at 16 k-points) and 43 s (with a search for the band edges over many further k-points) on 16 vCPUs (Intel Xeon).", "Together these used 43 vCPU-minutes."]}}